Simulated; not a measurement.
{"series": "Monolayers of SnS's type, with Sn and Te above, X and Te below", "what_changes": "the element X", "about": "These values are gathered from the members' own records, and the series may have further members that aren't given here. A pair of members is compared in the methods that have both. The methods disagree on it if two put it in opposite orders, each by more than any stated margin, and it's otherwise too close to tell if one is within that margin. Signs are counted likewise. A percentage is null where the mean size is within the margin. Agreement between methods doesn't show that they're right.", "quantities": [{"quantity": "the size of the polarisation along x, in pC/m", "methods_and_checks": ["Plane-wave PAW DFT in VASP, for free-standing layers with static nuclei, each in its method's own structure. Any values in HSE06 or the RPA are instead single points on the r²SCAN+rVV10 structures. Each layer's type of structure is assumed, and it may never have been made in that form. The layer has two puckered planes, in a rectangular cell of 4 atoms. Its polar shift is the metals' along x (armchair), against the chalcogens that they face across the layer. The barrier is the top of the path over the polar form, with that form's lattice held. A free lattice could instead turn its polar axis by way of the form with the shift along the diagonal, which lies far lower. Polarisations, energies and gaps weren't checked against measurements. r²SCAN+rVV10's polar displacements are 21% off those measured in bulk crystals."], "members": [{"member": "PbSnTe₂ (Sn and Te above, Pb and Te below)", "note": "Its HSE06 values are at 500 eV and 10×10 k-points, which is finer than in most cases.", "r²SCAN+rVV10": 141.0, "r²SCAN": 175.0, "PBEsol": 0.0, "LDA": 0.0}, {"member": "SnTe", "note": "In r²SCAN+rVV10 and r²SCAN its energies are single points with 20×20 k-points, which is finer than in most cases. Its HSE06 values are at 500 eV and 10×10 k-points, which is finer than in most cases.", "r²SCAN+rVV10": 224.0, "r²SCAN": 269.0, "PBEsol": 0.0, "LDA": 0.0}], "agreement": {"margin": 2.0, "all methods": {"on_each_member's_sign": {"agree": 0, "disagree": 0, "too_close_to_tell": 2}, "on_each_pair's_order": {"agree": 0, "disagree": 0, "too_close_to_tell": 1}}, "r²SCAN against r²SCAN+rVV10": {"on_each_member's_sign": {"agree": 2, "disagree": 0}, "on_each_pair's_order": {"agree": 1, "disagree": 0}, "mean_difference": 39.5, "mean_absolute_difference_as_percent_of_the_mean_size": 21.6, "mean_absolute_difference_in_changes_between_members_as_percent_of_their_mean_size": 13.3}, "PBEsol against r²SCAN+rVV10": {"on_each_member's_sign": {"agree": 0, "disagree": 0, "too_close_to_tell": 2}, "on_each_pair's_order": {"agree": 0, "disagree": 0, "too_close_to_tell": 1}, "mean_difference": -182.0, "mean_absolute_difference_as_percent_of_the_mean_size": 100.0, "mean_absolute_difference_in_changes_between_members_as_percent_of_their_mean_size": 100.0}, "LDA against r²SCAN+rVV10": {"on_each_member's_sign": {"agree": 0, "disagree": 0, "too_close_to_tell": 2}, "on_each_pair's_order": {"agree": 0, "disagree": 0, "too_close_to_tell": 1}, "mean_difference": -182.0, "mean_absolute_difference_as_percent_of_the_mean_size": 100.0, "mean_absolute_difference_in_changes_between_members_as_percent_of_their_mean_size": 100.0}}}, {"quantity": "the barrier to uniform reversal with the lattice held, in meV per cell"}, {"quantity": "the energy with no polar shift over the polar form's, on that form's lattice, in meV per cell", "methods_and_checks": ["Plane-wave PAW DFT in VASP, for free-standing layers with static nuclei, each in its method's own structure. Any values in HSE06 or the RPA are instead single points on the r²SCAN+rVV10 structures. Each layer's type of structure is assumed, and it may never have been made in that form. The layer has two puckered planes, in a rectangular cell of 4 atoms. Its polar shift is the metals' along x (armchair), against the chalcogens that they face across the layer. The barrier is the top of the path over the polar form, with that form's lattice held. A free lattice could instead turn its polar axis by way of the form with the shift along the diagonal, which lies far lower. Polarisations, energies and gaps weren't checked against measurements. r²SCAN+rVV10's polar displacements are 21% off those measured in bulk crystals."], "members": [{"member": "PbSnTe₂ (Sn and Te above, Pb and Te below)", "note": "Its HSE06 values are at 500 eV and 10×10 k-points, which is finer than in most cases.", "r²SCAN+rVV10": 6.27, "r²SCAN": 14.72, "PBEsol": 0.0, "LDA": 0.01}, {"member": "SnTe", "note": "In r²SCAN+rVV10 and r²SCAN its energies are single points with 20×20 k-points, which is finer than in most cases. Its HSE06 values are at 500 eV and 10×10 k-points, which is finer than in most cases.", "r²SCAN": 38.12, "PBEsol": 0.0, "LDA": 0.0}]}, {"quantity": "the polar shift along x, in Å", "methods_and_checks": ["Plane-wave PAW DFT in VASP, for free-standing layers with static nuclei, each in its method's own structure. Any values in HSE06 or the RPA are instead single points on the r²SCAN+rVV10 structures. Each layer's type of structure is assumed, and it may never have been made in that form. The layer has two puckered planes, in a rectangular cell of 4 atoms. Its polar shift is the metals' along x (armchair), against the chalcogens that they face across the layer. The barrier is the top of the path over the polar form, with that form's lattice held. A free lattice could instead turn its polar axis by way of the form with the shift along the diagonal, which lies far lower. Polarisations, energies and gaps weren't checked against measurements. r²SCAN+rVV10's polar displacements are 21% off those measured in bulk crystals."], "members": [{"member": "PbSnTe₂ (Sn and Te above, Pb and Te below)", "note": "Its HSE06 values are at 500 eV and 10×10 k-points, which is finer than in most cases.", "r²SCAN+rVV10": 0.149, "r²SCAN": 0.197, "PBEsol": -0.002, "LDA": -0.002}, {"member": "SnTe", "note": "In r²SCAN+rVV10 and r²SCAN its energies are single points with 20×20 k-points, which is finer than in most cases. Its HSE06 values are at 500 eV and 10×10 k-points, which is finer than in most cases.", "r²SCAN+rVV10": 0.221, "r²SCAN": 0.289, "PBEsol": 0.0, "LDA": 0.001}], "agreement": {"margin": 0.01, "all methods": {"on_each_member's_sign": {"agree": 0, "disagree": 0, "too_close_to_tell": 2}, "on_each_pair's_order": {"agree": 0, "disagree": 0, "too_close_to_tell": 1}}, "r²SCAN against r²SCAN+rVV10": {"on_each_member's_sign": {"agree": 2, "disagree": 0}, "on_each_pair's_order": {"agree": 1, "disagree": 0}, "mean_difference": 0.058, "mean_absolute_difference_as_percent_of_the_mean_size": 31.4, "mean_absolute_difference_in_changes_between_members_as_percent_of_their_mean_size": 27.8}, "PBEsol against r²SCAN+rVV10": {"on_each_member's_sign": {"agree": 0, "disagree": 0, "too_close_to_tell": 2}, "on_each_pair's_order": {"agree": 0, "disagree": 0, "too_close_to_tell": 1}, "mean_difference": -0.186, "mean_absolute_difference_as_percent_of_the_mean_size": 100.5, "mean_absolute_difference_in_changes_between_members_as_percent_of_their_mean_size": 97.2}, "LDA against r²SCAN+rVV10": {"on_each_member's_sign": {"agree": 0, "disagree": 0, "too_close_to_tell": 2}, "on_each_pair's_order": {"agree": 0, "disagree": 0, "too_close_to_tell": 1}, "mean_difference": -0.185, "mean_absolute_difference_as_percent_of_the_mean_size": 100.3, "mean_absolute_difference_in_changes_between_members_as_percent_of_their_mean_size": 95.8}}}, {"quantity": "the gap, in eV", "methods_and_checks": ["Plane-wave PAW DFT in VASP, for free-standing layers with static nuclei, each in its method's own structure. Any values in HSE06 or the RPA are instead single points on the r²SCAN+rVV10 structures. Each layer's type of structure is assumed, and it may never have been made in that form. The layer has two puckered planes, in a rectangular cell of 4 atoms. Its polar shift is the metals' along x (armchair), against the chalcogens that they face across the layer. The barrier is the top of the path over the polar form, with that form's lattice held. A free lattice could instead turn its polar axis by way of the form with the shift along the diagonal, which lies far lower. Polarisations, energies and gaps weren't checked against measurements. r²SCAN+rVV10's polar displacements are 21% off those measured in bulk crystals."], "members": [{"member": "PbSnTe₂ (Sn and Te above, Pb and Te below)", "note": "Its HSE06 values are at 500 eV and 10×10 k-points, which is finer than in most cases.", "r²SCAN+rVV10": 1.133, "r²SCAN": 1.2, "PBEsol": 0.802, "LDA": 0.746}, {"member": "SnTe", "note": "In r²SCAN+rVV10 and r²SCAN its energies are single points with 20×20 k-points, which is finer than in most cases. Its HSE06 values are at 500 eV and 10×10 k-points, which is finer than in most cases.", "r²SCAN+rVV10": 0.918, "r²SCAN": 1.029, "PBEsol": 0.546, "PBEsol with spin–orbit coupling": 0.428, "LDA": 0.502}], "agreement": {"margin": 0.02, "all methods": {"on_each_member's_sign": {"agree": 2, "disagree": 0}, "on_each_pair's_order": {"agree": 1, "disagree": 0}}, "r²SCAN against r²SCAN+rVV10": {"on_each_member's_sign": {"agree": 2, "disagree": 0}, "on_each_pair's_order": {"agree": 1, "disagree": 0}, "mean_difference": 0.089, "mean_absolute_difference_as_percent_of_the_mean_size": 8.7, "mean_absolute_difference_in_changes_between_members_as_percent_of_their_mean_size": 20.5}, "PBEsol against r²SCAN+rVV10": {"on_each_member's_sign": {"agree": 2, "disagree": 0}, "on_each_pair's_order": {"agree": 1, "disagree": 0}, "mean_difference": -0.351, "mean_absolute_difference_as_percent_of_the_mean_size": 34.3, "mean_absolute_difference_in_changes_between_members_as_percent_of_their_mean_size": 19.1}, "LDA against r²SCAN+rVV10": {"on_each_member's_sign": {"agree": 2, "disagree": 0}, "on_each_pair's_order": {"agree": 1, "disagree": 0}, "mean_difference": -0.402, "mean_absolute_difference_as_percent_of_the_mean_size": 39.2, "mean_absolute_difference_in_changes_between_members_as_percent_of_their_mean_size": 13.5}}}]}